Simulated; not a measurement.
{"formula": "TlPbI3", "space_group": "Cmcm", "property": "relaxed structure and ground state", "method": {"name": "OFR2", "program": "VASP 6.6.1", "in_general": "The crystal is relaxed with density functional theory in VASP, a plane-wave PAW code, using OFR2, a meta-GGA functional that takes the density's Laplacian in place of the orbitals' kinetic energy, with spin. DFT starts from a learned potential's guess (PET-MAD or PET-OMat) where that lies near the starting structure, and from the starting structure too where the guess goes far. A few collinear magnetic orders are tried wherever a moment survives, and the relaxation keeps the starting symmetry unless such an order lowers it. All this is at 0 K, for perfectly ordered crystals, without zero-point energy, spin–orbit coupling, a Hubbard U or long-range dispersion forces. VASP gives the energies, forces and stresses, and our own optimiser moves the atoms and the cell, with the stress corrected for the finite cutoff. In our tests 14 of 17 magnets with up to four atoms gave a result, for 4 to 38 core-hours each, and most larger ones hadn't after three hours on 16 CPUs. Its stress missed its energy's slope by enough to move the volumes of elemental H, Mn and Fe by 4 to 5%, and its forces on Zr were noisy by up to 0.08 eV/Å. Two elements that it doesn't take here converged in it to energies that seem too low by over 0.1 eV per atom, and a compound could do the same.", "caveats": ["Spin–orbit coupling, which is left out, may narrow this gap. In our tests on 186 insulators with lead, pooled over methods from PBE and r²SCAN to hybrids and G₀W₀, it took 0.3 eV off the gap in the median, and up to 1.4.", "In our tests this functional took one or more elements, which it isn't run on, to energies that seem too low by over 0.1 eV per atom. A compound could do the same."]}, "structure": {"cell": {"a": 4.585, "b": 14.897, "c": 11.724}, "sites": [["Tl", "4c", 0, 0.2474, 0.25], ["Pb", "4a", 0, 0, 0], ["I", "4c", 0, 0.9182, 0.25], ["I", "8f", 0, 0.3562, 0.5578]], "relaxed_in": "OFR2", "starting_structure": "a measured one from the Crystallography Open Database", "before_relaxation": {"space_group": "Cmcm", "cell": {"a": 4.625, "b": 14.885, "c": 11.857}, "sites": [["Tl", "4c", 0, 0.2489, 0.25], ["Pb", "4a", 0, 0, 0], ["I", "4c", 0, 0.9224, 0.25], ["I", "8f", 0, 0.3564, 0.5565]]}}, "values": {"volume_Å3_per_atom": 40.04, "density_g_per_cm3": 6.57, "formation_energy_eV_per_atom": -0.685, "band_gap_eV": 2.24, "least_direct_gap_eV": 2.24, "magnetic_order": "none"}, "measured": ["Measured at an unlisted temperature: a = 4.625 Å, b = 14.885 Å and c = 11.857 Å (Zeitschrift für Naturforschung B 32, 975, 1977; COD 7221381). The relaxed volume is 1.9% smaller. In the measured cell, the relaxed fractional coordinates put every atom within 0.07 Å of its measured place."], "notes_on_the_results": {"notes": ["Relaxed TlPbI₃: space group Cmcm, 10 atoms in the primitive cell, 40.04 Å³ per atom, 6.57 g/cm³", "Neighbours: Tl has 8 I (2 at 3.42, 4 at 3.57 and 2 at 3.96 Å). Pb has 6 I (2 at 3.17 and 4 at 3.21 Å) [PbI₆ octahedron, angles 86 to 94°]. I1 has 2 Pb at 3.17 Å and 2 Tl at 3.42 Å. I2 has 2 Pb at 3.21 Å (91° apart) and 3 Tl (2 at 3.57 and 1 at 3.96 Å).", "Formation energy: −0.685 eV per atom, from hcp Tl (space group P6_3/mmc), fcc Pb (space group Fm-3m) and solid I₂ (space group Cmce).", "Magnetism: no moments survive from a start with parallel spins.", "Band gap (OFR2): 2.24 eV, direct, at the zone-boundary point k = (0, 1, 0). Spin–orbit coupling, which is left out, may narrow this gap. In our tests on 186 insulators with lead, pooled over methods from PBE and r²SCAN to hybrids and G₀W₀, it took 0.3 eV off the gap in the median, and up to 1.4. Here k is in the reciprocal axes of the conventional cell."]}, "run_times": {"this_calculation": ["VASP, OFR2 single point (10 atoms, 12 k-points, spin-polarised, light settings): 4.2 min on 4 vCPUs (AMD EPYC).", "The learned potential PET-OMat, finite-difference Hessian to precondition DFT's relaxation, 2 runs (10 atoms): 9 to 11 s each on 4 vCPUs.", "VASP, OFR2 relaxation, 2 runs (10 atoms): 12 min (81 k-points, 3 steps) and 29 min (12 k-points, 5 steps) on 16 vCPUs (AMD EPYC).", "VASP, OFR2 single point with band energies (10 atoms, 24 k-points, bands at 55 k-points): 4.6 min on 16 vCPUs (AMD EPYC).", "Together these used 13 vCPU-hours."]}}